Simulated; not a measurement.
{"formula": "Ti3Pd12Al", "space_group": "P4/mmm", "property": "Bader charges", "method": {"name": "r²SCAN, with Bader's analysis of the density", "program": "our DFT code", "known_error": "In our tests on over 100 crystals, our DFT code's and VASP's mean charges of an element differed by 0.01 e in the median, and by about 0.3 e at most, in perchlorates, where our DFT code's match a calculation with all the electrons."}, "notes": ["Sites are numbered by element in the order of the structure's list, and are given only where an element's atoms differ by 0.05 e or more.", "A Bader charge is not an oxidation state: in a salt it's usually smaller, and in an alloy it also counts how the atoms share the space.", "Our own script averages the atoms' charges, and gives any maximum of the density on a bond between two like atoms of a non-metal or metalloid to those atoms.", "Electrons between the atoms, as in an electride, count as an atom's unless the density has a maximum there."], "structure": {"cell": {"a": 3.89, "c": 15.539}, "sites": [["Ti", "1a", 0, 0, 0], ["Ti", "2g", 0, 0, 0.2547], ["Pd", "1c", 0.5, 0.5, 0], ["Pd", "1d", 0.5, 0.5, 0.5], ["Pd", "2h", 0.5, 0.5, 0.2495], ["Pd", "4i", 0, 0.5, 0.1246], ["Pd", "4i", 0, 0.5, 0.3743], ["Al", "1b", 0, 0, 0.5]], "relaxed_in": "r²SCAN", "starting_structure": "a calculated one from the Alexandria database"}, "values": {"mean_charges_e": {"Ti": 1.59, "Pd": -0.53, "Al": 1.64}, "charges_of_unlike_sites_e": {"Pd1": -0.52, "Pd2": -0.61, "Pd3": -0.51, "Pd4": -0.51, "Pd5": -0.55}, "mean_basin_volumes_Å3": {"Ti": 9.6, "Pd": 16.5, "Al": 7.8}}, "ground_state": {"method": "r²SCAN", "program": "our DFT code", "energy_above_hull_meV_per_atom": 0, "magnetic_order": "none"}, "run_times": {"this_property": ["Our DFT code, r²SCAN single point with Bader charges (16 atoms, 864 k-points): 22 s on 16 vCPUs (AMD EPYC)."]}}